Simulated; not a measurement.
{"fragment": "HCl", "formula": "HCl", "covered_by": "Cl*, 6 in the cell, or 5.6 a nm²", "face": "RuAl(100)", "about": "Part of a network of reactions for the thermal atomic layer deposition of RuAl on itself. The slab was cut from the crystal at rev-vdW-DF2's lattice (a = 2.993 Å), and is 8.8 Å thick, with its lowest 57% of atoms held and Al outermost. In rev-vdW-DF2 it had the lowest surface energy of 8 endings of 5 low-index faces that aren't polar, each in its smallest cell, at chemical potentials midway between those of the film's equilibria with its two neighbouring solids. In rev-vdW-DF2's tests of this slab with Cl, CO and an adatom, a finer k-mesh than the energies' moved an energy of adsorption by up to 0.02 eV (0.9%), a wider cell (where the site was the same) by 0.02 eV (0.9%), and more held layers by 0.02 eV (1.2%), where the percentages are of those energies' mean size.", "method": "Plane-wave PAW DFT in our DFT code. rev-vdW-DF2 made the structures and vibrations, from starts that learned potentials proposed, and r²SCAN+rVV10, optB88-vdW and RPBE are single points on those structures. optB88-vdW is close kin to rev-vdW-DF2, so their agreement shows little. RPBE has no dispersion, so it binds large fragments too weakly, to the slab and to each other. A star marks what is adsorbed. Energies are electronic, with no zero-point energy unless they say so. PET-MAD ran with D3 dispersion. The slab is Al48Ru36, with its lowest 48 atoms held, in a cell of 1.07 nm² by 25 Å, with a dipole correction. Its k-mesh is 2×2 shifted for structures and 3×3 for energies, which are extrapolated from a Gaussian smearing of 0.2 eV. Each energy had a search for lower electronic states. rev-vdW-DF2's also tested for a magnet, and the other methods have spin only where it found one. In a bond or a structure the slab's atoms are marked (s) and the layer's (l), and z is from the slab's highest atom under the layer alone. Atoms count as bonded within 1.22 times the sum of their covalent radii plus 0.1 Å, and hollows of different stacking aren't told apart. Wavenumbers are with the slab held still, so by the reduced mass the stretch of a bond to one of its atoms is too low, by up to about half where that atom is much the lighter. The layer is held still too, so the stretch of a heavy atom's bond to one of its light atoms can be several times too low. The layer's copies are spectators, and whatever the equation names is added to them. Every structure has that same count, which stay whole on the slab but are arranged anew, and its energy is taken against the layer alone, as its own search arranged it, which needn't be the lowest way. What is added can squeeze the spectators into the rest of a small cell, which can cost more than on a wide face at this coverage. Only a metal atom that is added, bare or in a complex, may bond to spectators, and not if one of its ligands is their like. Any other bond to one counts as another species, and so as another step. Whether such a layer would form, or last at a process's temperature, isn't tested here.", "the_layer_alone_in_rev-vdW-DF2": {"copies_by_their_bonds": {"Cl to 1 Al": 3, "Cl to 2 Al": 3}}, "known_errors": ["Against 9 binding energies of H, O and small molecules on Ru, Rh and Ir, derived from measurements, the mean absolute error was 0.33 eV (29% of the mean size) in rev-vdW-DF2, 0.49 (43%) in r²SCAN+rVV10, 0.33 (29%) in optB88-vdW and 0.29 (25%) in RPBE. In rev-vdW-DF2, all of them were too strong. RPBE's error is mostly that of NH₃ and two alkanes, which it binds too weakly or not at all. In rev-vdW-DF2, 7 differences between them of over 0.2 eV (0.61 on average) were 25% off, and 100% had the right sign. So rev-vdW-DF2 missed our pass mark (0.2 eV and 25%, with differences under 50% off and 85% right in sign). Trends between faces are barely tested. No measured case had a halogen, a precursor or a large ligand, or was on Mo or a compound.", "That check is of clean faces. Among spectators only two values were checked, water's binding among O on Ru and CO's barrier to burning among O on Rh (with 0.44 of a layer, against the measured 0.5), and the mean absolute error was 0.18 eV (20% of the mean size) in rev-vdW-DF2, 0.33 (37%) in r²SCAN+rVV10, 0.18 (21%) in optB88-vdW and 0.27 (30%) in RPBE. These are too few for a pass.", "A lower arrangement may exist. A fragment that is no step's reactant has seldom had such a start.", "Of 161 random states and tops on covered faces, a search twice as long from another seed found one lower by over 0.1 eV for 29 (18%), by 1.12 eV at most, and only a higher one for 25. It found one for 1 of the 2 that had none.", "In 14 random cases with no spin in the narrower cells, VASP's r²SCAN+rVV10 gave the saddles' heights over their two ends within 0.008 eV of this program's on average (1.0% of their mean size), and 0.04 eV at worst."], "search": "The learned potential PET-MAD relaxed 68 starts, and then 32 changes to the lowest. Some were set aside, as it bonded to a spectator (29 starts); it broke up (4 starts). Another learned potential relaxed the lowest again. DFT relaxed 3 of the proposed structures.", "reaction": "HCl(g) → HCl*", "its_energy_eV": {"covered": {"rev-vdW-DF2": -0.78, "r²SCAN+rVV10": -0.84, "optB88-vdW": -0.79, "RPBE": -0.26, "range": "0.58 eV, 87% of their mean size (0.06 eV without RPBE)", "signs": "agree"}, "clean": {"rev-vdW-DF2": -0.3, "r²SCAN+rVV10": -0.3, "optB88-vdW": -0.31, "RPBE": -0.05}}, "rise_from_the_clean_face_eV": {"rev-vdW-DF2": -0.48, "r²SCAN+rVV10": -0.54, "optB88-vdW": -0.48, "RPBE": -0.21, "range": "0.33 eV, 77% of their mean size (0.06 eV without RPBE)", "signs": "agree"}, "in_rev-vdW-DF2": {"bonded": "Cl to 1 Al", "bonded_on_the_clean_face": "no bond to the slab", "bonds_to_the_slab_Å": {"Cl1–Al(s)": [2.44]}, "own_bonds_Å": {"Cl1–H2": 1.41}, "bader_charge_e": -0.14, "bader_charges_e": {"Cl1": -0.51, "H2": 0.37}, "work_function_eV": {"the_layer_alone": 5.76, "with_it": 5.51}, "wavenumbers_cm-1": "86 123 177 629 812 1560", "to_the_nearest_spectators_Å": ["H2–Cl(l) 1.86", "Cl1–Cl(l) 3.55", "Cl1–Cl(l) 3.60"], "structure_Å": "Cl1 0.00 0.00 2.27; H2 0.23 -1.39 2.22; Al(s) -0.21 0.37 -0.14; Cl(l) 0.52 -3.22 2.16; Cl(l) -3.22 -1.42 1.81; Cl(l) -2.76 2.30 2.17"}, "notes": ["HCl* is bound differently on the clean face (no bond to the slab), so the two faces' values are of unlike states."], "doubts": ["Some of these results are doubtful; see the notes after them."], "notes_on_the_results": {"doubts": ["In rev-vdW-DF2 1 of 3 starts of HCl* didn't stay as they were. The lowest of those bonded to a spectator, or changed or pushed off one, 0.11 eV below the given state, which may be short-lived."]}, "run_times": ["a search for a fragment's layers with the learned potential PET-MAD (104 atoms): 2,814 s on 16 vCPUs (AMD EPYC).", "anneals by molecular dynamics, and relaxations with a learned potential, and not DFT (90 atoms): 114 s on one shared H100.", "relaxations with a learned potential, and not DFT, 2 runs (90 to 92 atoms): 2 s each on one shared H100.", "rev-vdW-DF2 relaxation of a slab in our DFT code, 8 runs (90 to 92 atoms): 58 to 151 s each on 16 vCPUs (AMD EPYC, Intel Xeon).", "rev-vdW-DF2 single point on a slab in our DFT code, with a search for lower electronic states, 3 runs (90 to 92 atoms): 25 to 418 s each on 16 vCPUs (AMD EPYC, Intel Xeon).", "a search for a fragment's poses with the learned potential PET-MAD (86 atoms): 127 s on 16 vCPUs (AMD EPYC).", "a search for a fragment's poses among spectators with the learned potential PET-MAD (92 atoms): 245 s on 16 vCPUs (AMD EPYC).", "r²SCAN+rVV10 single point on a slab in our DFT code, with a search for lower electronic states, 2 runs (90 to 92 atoms): 163 to 167 s each on 16 vCPUs (AMD EPYC).", "optB88-vdW single point on a slab in our DFT code, with a search for lower electronic states, 2 runs (90 to 92 atoms): 56 to 144 s each on 16 vCPUs (AMD EPYC).", "RPBE single point on a slab in our DFT code, with a search for lower electronic states, 2 runs (90 to 92 atoms): 41 to 60 s each on 16 vCPUs (AMD EPYC, Intel Xeon).", "rev-vdW-DF2 force constants of an adsorbate by finite differences in our DFT code (92 atoms): 222 s on 16 vCPUs (AMD EPYC)."]}